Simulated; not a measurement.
{"formula": "C10H12Br2CuN4O2", "space_group": "P-1", "property": "magnetic ground state among collinear orders", "method": {"name": "r²SCAN+rVV10", "program": "dft", "known_error": "On insulators without a U in our tests, it told rightly whether a magnet has a net moment or is an antiferromagnet in 124 of 135, missed measured ordered moments by 0.4 μB on average, and gave an order to 9 of 22 that really have none. Its competing phases and elements may have used any of our builds. Put on one zero, their energies agreed within 0.13 meV per atom in nine of ten, but about one magnetic run in fifty ended in another state."}, "notes": ["The moments are spins alone, and a site's is that within a sphere whose radius is about 0.4 of its atom's shortest bond.", "A label such as N1 counts that element's sites, in the structure's order.", "r²SCAN binds monovalent Cu in halides too weakly against divalent Cu and the metal, by 0.3 to 0.5 eV for each Cu atom in our tests against measurement. So it makes the real CuCl, CuBr and CuI unstable, and halides with less Cu too stable.", "Without a U, the gap in r²SCAN+rVV10 of a compound with moments on an open d shell can be several times too narrow."], "caution": "Some of these results are doubtful; see the notes after them.", "structure": {"cell": {"a": 3.866, "b": 7.376, "c": 11.442, "alpha": 88.67, "beta": 88.05, "gamma": 81.06}, "sites": [["Cu", "1a", 0, 0, 0], ["C", "2i", 0.0138, 0.4327, 0.7501], ["C", "2i", 0.0396, 0.3295, 0.8526], ["C", "2i", 0.1347, 0.9085, 0.244], ["C", "2i", 0.1709, 0.7972, 0.3454], ["C", "2i", 0.309, 0.762, 0.5447], ["O", "2i", 0.2887, 0.8709, 0.4386], ["N", "2i", 0.0333, 0.843, 0.146], ["N", "2i", 0.0927, 0.6287, 0.3496], ["H", "2i", 0.0814, 0.57, 0.7495], ["H", "2i", 0.0562, 0.7198, 0.5663], ["H", "2i", 0.1229, 0.3812, 0.9329], ["H", "2i", 0.1922, 0.0475, 0.2425], ["H", "2i", 0.3813, 0.8511, 0.611], ["H", "2i", 0.5074, 0.6404, 0.5351], ["Br", "2i", 0.4342, 0.7737, 0.9038]], "relaxed_in": "r²SCAN+rVV10", "starting_structure": "a measured one from the Crystallography Open Database"}, "values": {"magnetic_order": "antiferromagnetic", "kind_of_order_is_decided_in_this_method": true, "net_moment_μB_per_formula_unit": 0.0, "site_moments_μB": {"Cu": [0.56, -0.56], "N1": [0.05, -0.05], "Br": [0.09, -0.09]}, "list_of_orders": [{"order": "the ground state's order (spins opposed in all of the Cu–Cu pairs at 3.87 Å, all at 7.38 Å and none at 11.44 Å)", "energy_meV_per_magnetic_atom": -5.0}, {"order": "spins opposed in all of the Cu–Cu pairs at 3.87 Å, none at 7.38 Å and none at 11.44 Å", "energy_meV_per_magnetic_atom": -4.9}, {"order": "spins opposed in all of the Cu–Cu pairs at 3.87 Å, none at 7.38 Å and all at 11.44 Å", "energy_meV_per_magnetic_atom": -4.9}, {"order": "spins opposed in all of the Cu–Cu pairs at 3.87 Å, all at 7.38 Å and all at 11.44 Å", "energy_meV_per_magnetic_atom": -4.9}, {"order": "parallel spins", "energy_meV_per_magnetic_atom": 0}]}, "ground_state": {"method": "r²SCAN+rVV10", "program": "dft", "energy_above_hull_meV_per_atom": 281}, "notes_on_the_results": {"notes": ["By their coarse meshes of k-points, the list's energies can be several meV off.", "Spins are opposed in all of the Cu–Cu pairs at 3.87 Å. The spins form alternating (110) layers, 3.6 Å apart.", "This is the lowest state found from nine collinear starts. The list's distances and energies, per Cu, are from rougher runs with fewer k-points, on the structure relaxed from parallel spins. With the two compared states relaxed and with the full k-points, this state lies 5.0 meV per Cu below parallel spins. The list leaves out further states, from −0.2 up."]}}